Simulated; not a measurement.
{"material": "Ta(110) on V-ended V₂AlC(0001) (211 MAX structure)", "family": "metal films on ceramics with which they would react", "design": {"metal": "Ta(110)", "substrate": "V2AlC(0001):V"}, "interface": "Ta(110) on V-ended V₂AlC(0001) (211 MAX structure)", "metal_structure": "bcc", "model": "A clean film on a clean face, at 0 K. It is strained to a common cell with at least six of its atoms to a layer, and never to a smaller one or a multiple of that, even where the two lattices match, so it usually meets the face at many different sites. The work of adhesion is the work to part them, or twice the metal's surface energy if that is less. The contact angle follows from it by the Young–Dupré equation.", "method": "r²SCAN+rVV10 with PAW at 450 eV, in the DFT code. The learned potential PET-MAD searched for the face's reconstruction and the film's placing, and DFT relaxed the lowest that it found, with the ceramic's lower half held and the film's outer layers rigid. There is no dipole correction. Each material's crystal and surface energy, and an insulator's band edges, were calculated once beforehand, and aren't among this design's timed runs.", "check_against_measurements": {"summary": "This method failed its check. On 45 pairs that would react, changes in the work of adhesion were 1.3 J/m² from those of liquid drops, mostly read at second hand, where 0.45 was allowed and predicting none gives 0.94. Under half of the large changes had the right sign. The drops' works were divided by 0.78, for temperature. A real drop lies on the products of its reaction, while this film lies on the unreacted crystal. The angle was not scored, and the height and any barrier are unchecked.", "properties": {}}, "warnings": ["This face's ending names its highest atoms, or an ionic crystal's highest cation, which needn't make up its whole outer plane."], "work_of_adhesion_J_per_m2": 5.37, "work_to_part_J_per_m2": 5.37, "work_to_part_before_sides_relax_J_per_m2": 5.62, "work_to_part_by_PET_MAD_J_per_m2": 5.1, "given_back_as_sides_relax_J_per_m2": {"film": 0.11, "ceramic": 0.14}, "contact_angle_degrees": 29, "metal_surface_energy_J_per_m2": 2.86, "ceramic_surface_energy_mean_of_both_faces_J_per_m2": 2.72, "first_layer_above_highest_ceramic_atom_angstrom": 2.3, "first_layer_to_nearest_ceramic_atom": {"Ta–Al": {"least_angstrom": 6.81, "mean_angstrom": 6.86, "film_atoms": 11, "film_atoms_near_the_least": 11, "near_means_within_angstrom": 0.35}, "Ta–V": {"least_angstrom": 2.52, "mean_angstrom": 2.65, "film_atoms": 11, "film_atoms_near_the_least": 11, "near_means_within_angstrom": 0.35}, "Ta–C": {"least_angstrom": 3.5, "mean_angstrom": 3.61, "film_atoms": 11, "film_atoms_near_the_least": 11, "near_means_within_angstrom": 0.35}}, "in_the_top_angstrom_of_a_cell_of_the_bare_face": "1 V", "area_angstrom2": 86.2, "film_principal_strains": [0.0432, -0.0217], "angle_as_laid_between_film_shortest_in_plane_bond_and_face_shortest_repeat_degrees": 13.9, "k_mesh": [3, 3, 1], "crystals": ["V₂AlC is indexed in P63/mmc, with a = 2.880 Å, c = 13.098 Å, as DFT relaxed it. It started from the Materials Project's entry mp-1025497, which PET-MAD relaxed first."], "structure_relaxed_by_PET_MAD": {"cell_angstrom": [[-4.32, -7.482, 0.0], [8.64, -4.988, 0.0], [0.0, 0.0, 31.394]], "elements": ["Al", "Al", "Al", "Al", "Al", "Al", "Al", "Al", "Al", "Al", "Al", "Al", "V", "V", "V", "V", "V", "V", "V", "V", "V", "V", "V", "V", "C", "C", "C", "C", "C", "C", "C", "C", "C", "C", "C", "C", "V", "V", "V", "V", "V", "V", "V", "V", "V", "V", "V", "V", "Al", "Al", "Al", "Al", "Al", "Al", "Al", "Al", "Al", "Al", "Al", "Al", "V", "V", "V", "V", "V", "V", "V", "V", "V", "V", "V", "V", "C", "C", "C", "C", "C", "C", "C", "C", "C", "C", "C", "C", "V", "V", "V", "V", "V", "V", "V", "V", "V", "V", "V", "V", "Ta", "Ta", "Ta", "Ta", "Ta", "Ta", "Ta", "Ta", "Ta", "Ta", "Ta", "Ta", "Ta", "Ta", "Ta", "Ta", "Ta", "Ta", "Ta", "Ta", "Ta", "Ta", "Ta", "Ta", "Ta", "Ta", "Ta", "Ta", "Ta", "Ta", "Ta", "Ta", "Ta", "Ta", "Ta", "Ta", "Ta", "Ta", "Ta", "Ta", "Ta", "Ta", "Ta", "Ta"], "positions_angstrom": [[-1.439, -5.821, 5.5], [5.761, -8.315, 5.5], [2.881, -8.315, 5.5], [1.441, -5.821, 5.5], [0.001, -3.327, 5.5], [7.201, -5.821, 5.5], [4.321, -5.821, 5.5], [2.881, -3.327, 5.5], [1.441, -0.832, 5.5], [4.321, -10.809, 5.5], [5.761, -3.327, 5.5], [0.001, -8.315, 5.5], [-0.0, -6.651, 7.651], [-1.44, -4.157, 7.651], [4.32, -9.145, 7.651], [2.88, -6.651, 7.651], [1.44, -4.157, 7.651], [-0.0, -1.663, 7.651], [5.76, -6.651, 7.651], [4.32, -4.157, 7.651], [2.88, -1.663, 7.651], [-2.88, -6.651, 7.651], [7.2, -4.157, 7.651], [1.44, -9.145, 7.651], [-1.44, -7.482, 8.779], [5.76, -9.977, 8.779], [2.88, -9.977, 8.779], [1.44, -7.482, 8.779], [-0.0, -4.988, 8.779], [7.2, -7.482, 8.779], [4.32, -7.482, 8.779], [2.88, -4.988, 8.779], [1.44, -2.494, 8.779], [8.64, -4.988, 8.779], [5.76, -4.988, 8.779], [4.32, -2.494, 8.779], [-1.44, -5.82, 9.905], [5.76, -8.314, 9.905], [2.88, -8.314, 9.905], [1.44, -5.82, 9.905], [0.0, -3.326, 9.905], [7.2, -5.82, 9.905], [4.32, -5.82, 9.905], [2.88, -3.326, 9.905], [1.44, -0.831, 9.905], [4.32, -10.808, 9.905], [5.76, -3.326, 9.905], [0.0, -8.314, 9.905], [0.001, -6.665, 12.066], [-1.446, -4.157, 12.07], [4.326, -9.142, 12.074], [2.888, -6.655, 12.076], [1.438, -4.162, 12.068], [-0.007, -1.659, 12.068], [5.761, -6.645, 12.082], [4.325, -4.163, 12.08], [2.879, -1.675, 12.067], [-2.884, -6.654, 12.066], [7.201, -4.154, 12.077], [1.447, -9.156, 12.075], [-1.44, -5.838, 14.227], [5.767, -8.297, 14.266], [2.894, -8.323, 14.263], [1.44, -5.843, 14.237], [-0.008, -3.314, 14.232], [7.205, -5.794, 14.271], [4.326, -5.823, 14.282], [2.88, -3.357, 14.249], [1.441, -0.843, 14.234], [4.332, -10.796, 14.258], [5.768, -3.343, 14.28], [0.005, -8.361, 14.243], [-1.423, -7.552, 15.351], [5.786, -9.967, 15.381], [2.896, -9.956, 15.383], [1.432, -7.509, 15.344], [-0.024, -5.018, 15.326], [7.227, -7.454, 15.39], [4.324, -7.471, 15.413], [2.845, -5.003, 15.388], [1.414, -2.503, 15.369], [8.666, -4.938, 15.379], [5.783, -4.991, 15.427], [4.326, -2.553, 15.39], [-0.018, -6.692, 16.475], [-1.412, -4.136, 16.491], [4.364, -9.133, 16.522], [2.841, -6.669, 16.514], [1.352, -4.169, 16.449], [0.023, -1.569, 16.496], [5.801, -6.665, 16.552], [4.306, -4.244, 16.56], [2.872, -1.771, 16.479], [-2.779, -6.65, 16.465], [7.227, -4.094, 16.559], [1.419, -9.153, 16.524], [3.568, -17.914, 18.831], [1.567, -15.92, 18.872], [-0.269, -13.816, 18.878], [6.498, -16.794, 18.885], [4.371, -14.941, 18.885], [2.388, -12.786, 18.895], [0.481, -10.533, 18.887], [7.092, -13.391, 18.879], [4.972, -11.512, 18.883], [-1.203, -16.953, 18.886], [5.587, -19.881, 18.874], [3.185, -19.495, 21.198], [1.211, -17.464, 21.218], [-0.731, -15.406, 21.219], [5.958, -18.347, 21.215], [3.976, -16.321, 21.2], [2.001, -14.286, 21.206], [0.055, -12.209, 21.204], [6.737, -15.163, 21.196], [4.745, -13.168, 21.199], [2.799, -11.124, 21.204], [0.85, -9.052, 21.205], [3.588, -17.908, 23.564], [1.624, -15.867, 23.564], [-0.34, -13.827, 23.564], [6.337, -16.774, 23.564], [4.373, -14.734, 23.564], [2.41, -12.693, 23.564], [0.446, -10.652, 23.564], [7.122, -13.6, 23.564], [5.158, -11.559, 23.564], [-1.125, -17.001, 23.564], [5.551, -19.949, 23.564], [3.195, -19.495, 25.894], [1.231, -17.454, 25.894], [-0.732, -15.414, 25.894], [5.944, -18.361, 25.894], [3.98, -16.321, 25.894], [2.017, -14.28, 25.894], [0.053, -12.239, 25.894], [6.729, -15.187, 25.894], [4.766, -13.146, 25.894], [2.802, -11.106, 25.894], [0.838, -9.065, 25.894]]}, "structure_relaxed_by_DFT": {"cell_angstrom": [[-4.32, -7.482, 0.0], [8.64, -4.988, 0.0], [0.0, 0.0, 31.394]], "elements": ["Al", "Al", "Al", "Al", "Al", "Al", "Al", "Al", "Al", "Al", "Al", "Al", "V", "V", "V", "V", "V", "V", "V", "V", "V", "V", "V", "V", "C", "C", "C", "C", "C", "C", "C", "C", "C", "C", "C", "C", "V", "V", "V", "V", "V", "V", "V", "V", "V", "V", "V", "V", "Al", "Al", "Al", "Al", "Al", "Al", "Al", "Al", "Al", "Al", "Al", "Al", "V", "V", "V", "V", "V", "V", "V", "V", "V", "V", "V", "V", "C", "C", "C", "C", "C", "C", "C", "C", "C", "C", "C", "C", "V", "V", "V", "V", "V", "V", "V", "V", "V", "V", "V", "V", "Ta", "Ta", "Ta", "Ta", "Ta", "Ta", "Ta", "Ta", "Ta", "Ta", "Ta", "Ta", "Ta", "Ta", "Ta", "Ta", "Ta", "Ta", "Ta", "Ta", "Ta", "Ta", "Ta", "Ta", "Ta", "Ta", "Ta", "Ta", "Ta", "Ta", "Ta", "Ta", "Ta", "Ta", "Ta", "Ta", "Ta", "Ta", "Ta", "Ta", "Ta", "Ta", "Ta", "Ta"], "positions_angstrom": [[-1.439, -5.821, 5.5], [5.761, -8.315, 5.5], [2.881, -8.315, 5.5], [1.441, -5.821, 5.5], [0.001, -3.327, 5.5], [7.201, -5.821, 5.5], [4.321, -5.821, 5.5], [2.881, -3.327, 5.5], [1.441, -0.832, 5.5], [4.321, -10.809, 5.5], [5.761, -3.327, 5.5], [0.001, -8.315, 5.5], [-0.0, -6.651, 7.651], [-1.44, -4.157, 7.651], [4.32, -9.145, 7.651], [2.88, -6.651, 7.651], [1.44, -4.157, 7.651], [-0.0, -1.663, 7.651], [5.76, -6.651, 7.651], [4.32, -4.157, 7.651], [2.88, -1.663, 7.651], [-2.88, -6.651, 7.651], [7.2, -4.157, 7.651], [1.44, -9.145, 7.651], [-1.44, -7.482, 8.779], [5.76, -9.977, 8.779], [2.88, -9.977, 8.779], [1.44, -7.482, 8.779], [-0.0, -4.988, 8.779], [7.2, -7.482, 8.779], [4.32, -7.482, 8.779], [2.88, -4.988, 8.779], [1.44, -2.494, 8.779], [8.64, -4.988, 8.779], [5.76, -4.988, 8.779], [4.32, -2.494, 8.779], [-1.44, -5.82, 9.905], [5.76, -8.314, 9.905], [2.88, -8.314, 9.905], [1.44, -5.82, 9.905], [0.0, -3.326, 9.905], [7.2, -5.82, 9.905], [4.32, -5.82, 9.905], [2.88, -3.326, 9.905], [1.44, -0.831, 9.905], [4.32, -10.808, 9.905], [5.76, -3.326, 9.905], [0.0, -8.314, 9.905], [-0.001, -6.667, 12.052], [-1.446, -4.16, 12.053], [4.325, -9.14, 12.057], [2.889, -6.653, 12.059], [1.439, -4.164, 12.052], [-0.008, -1.661, 12.053], [5.762, -6.644, 12.064], [4.324, -4.161, 12.064], [2.876, -1.676, 12.055], [-2.888, -6.656, 12.052], [7.2, -4.152, 12.06], [1.447, -9.155, 12.06], [-1.446, -5.836, 14.193], [5.767, -8.301, 14.217], [2.888, -8.32, 14.217], [1.439, -5.842, 14.194], [-0.005, -3.32, 14.188], [7.204, -5.792, 14.222], [4.323, -5.824, 14.236], [2.874, -3.358, 14.215], [1.434, -0.84, 14.206], [4.323, -10.788, 14.218], [5.76, -3.339, 14.235], [-0.005, -8.355, 14.207], [-1.431, -7.543, 15.318], [5.784, -9.963, 15.333], [2.891, -9.952, 15.348], [1.425, -7.507, 15.306], [-0.026, -5.014, 15.288], [7.219, -7.455, 15.334], [4.326, -7.47, 15.357], [2.846, -5.01, 15.348], [1.411, -2.51, 15.326], [8.662, -4.938, 15.342], [5.78, -4.991, 15.375], [4.321, -2.553, 15.352], [-0.021, -6.681, 16.427], [-1.414, -4.128, 16.45], [4.368, -9.125, 16.482], [2.843, -6.677, 16.474], [1.349, -4.177, 16.43], [0.006, -1.582, 16.454], [5.795, -6.659, 16.504], [4.305, -4.251, 16.516], [2.865, -1.772, 16.45], [-2.791, -6.636, 16.444], [7.22, -4.099, 16.507], [1.414, -9.152, 16.474], [3.555, -17.907, 18.77], [1.559, -15.936, 18.797], [-0.238, -13.805, 18.805], [6.534, -16.758, 18.826], [4.362, -14.935, 18.82], [2.384, -12.772, 18.826], [0.507, -10.541, 18.823], [7.117, -13.394, 18.819], [4.956, -11.54, 18.836], [-1.207, -16.942, 18.813], [5.604, -19.83, 18.797], [3.2, -19.489, 21.105], [1.209, -17.461, 21.138], [-0.729, -15.398, 21.147], [5.966, -18.333, 21.135], [3.971, -16.318, 21.109], [1.999, -14.279, 21.118], [0.058, -12.184, 21.132], [6.748, -15.147, 21.122], [4.743, -13.174, 21.121], [2.801, -11.131, 21.132], [0.864, -9.043, 21.112], [3.588, -17.901, 23.414], [1.624, -15.86, 23.414], [-0.34, -13.819, 23.414], [6.337, -16.767, 23.414], [4.373, -14.726, 23.414], [2.41, -12.686, 23.414], [0.446, -10.645, 23.414], [7.122, -13.593, 23.414], [5.159, -11.552, 23.414], [-1.125, -16.994, 23.414], [5.551, -19.941, 23.414], [3.195, -19.488, 25.744], [1.231, -17.447, 25.744], [-0.732, -15.406, 25.744], [5.944, -18.354, 25.744], [3.98, -16.313, 25.744], [2.017, -14.273, 25.744], [0.053, -12.232, 25.744], [6.73, -15.18, 25.744], [4.766, -13.139, 25.744], [2.802, -11.098, 25.744], [0.839, -9.058, 25.744]]}, "notes_on_the_results": {"warnings": ["By PET-MAD's energies of known phases, these two would react, by 0.08 eV an atom. This is their contact before any new phase has grown."]}, "run_times": ["search of a film's placings with PET-MAD (140 atoms): 41 s on 16 vCPUs (AMD EPYC).", "r²SCAN+rVV10 relaxation of a slab, 5 runs (44 to 140 atoms): 32 to 333 s each on 16 vCPUs (AMD EPYC, Intel Xeon)."]}